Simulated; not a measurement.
{"formula": "Hf2CuGa2", "space_group": "C2/m", "property": "electric field gradients and quadrupole couplings", "method": {"name": "r²SCAN", "program": "dft", "known_error": "In our tests on 74 crystals, 83 quadrupole couplings of various elements lay typically 10% from the measured ones, and within 25% four times in five, though small ones can be far off."}, "notes": ["The gradients are for atoms at rest. Vzz is the tensor's principal value of largest size. A coupling is the size of eQVzz/h, for the isotope's tabulated quadrupole moment Q (Stone, IAEA, INDC(NDS)-0833, 2021). A site's number counts its element's sites in the structure's order.", "Spin–orbit coupling is left out, which can move the gradients at and beside Hf. In our tests it moved some heavy elements' by next to nothing, and Bi's in Bi₂Se₃ by over half."], "caution": "Some of these results are doubtful; see the notes after them.", "values": {"sites": {"Hf1": {"Vzz_1e21_V_per_m2": -10.6, "asymmetry": 0.09, "isotope": "177Hf", "quadrupole_coupling_size_MHz": 867, "highest_NQR_line_MHz": 186}, "Hf2": {"Vzz_1e21_V_per_m2": 13.3, "asymmetry": 0.52, "isotope": "177Hf", "quadrupole_coupling_size_MHz": 1080, "highest_NQR_line_MHz": 225}, "Cu": {"Vzz_1e21_V_per_m2": 1.71, "asymmetry": 0.03, "Vzz_axis": "at 80° to its shortest bond (to Ga)", "isotope": "63Cu", "quadrupole_coupling_size_MHz": 9.11, "highest_NQR_line_MHz": 4.55}, "Ga1": {"Vzz_1e21_V_per_m2": 5.58, "asymmetry": 0.37, "isotope": "69Ga", "quadrupole_coupling_size_MHz": 23.1, "highest_NQR_line_MHz": 11.8}, "Ga2": {"Vzz_1e21_V_per_m2": 3.83, "asymmetry": 0.91, "isotope": "69Ga", "quadrupole_coupling_size_MHz": 15.8, "highest_NQR_line_MHz": 8.96}}}, "structure": {"cell": {"a": 9.878, "b": 4.043, "c": 9.51, "beta": 117.03}, "sites": [["Hf", "4i", 0.0009, 0, 0.3212], ["Hf", "4i", 0.1825, 0, 0.0959], ["Cu", "4i", 0.2785, 0, 0.6544], ["Ga", "4i", 0.3559, 0, 0.4349], ["Ga", "4i", 0.4751, 0, 0.1179]], "relaxed_in": "r²SCAN", "starting_structure": "a calculated one from the Alexandria database"}, "ground_state": {"method": "r²SCAN", "program": "dft", "energy_above_hull_meV_per_atom": 14, "magnetic_order": "none"}, "notes_on_the_results": {"notes": ["By Löwdin's projections, Cu's d orbitals hold 9.64 electrons, and dxy + dx²−y² − (dxz + dyz)/2 − dz² is −0.03, with z along the axis of Vzz. These counts move charge from anions to cations, so they compare only between sites with like neighbours, and to about 0.03 electron. A positive imbalance makes Vzz more positive, but uneven p orbitals, which aren't counted, often outweigh it.", "At Hf1, Hf2, Ga1 and Ga2, a coarser mesh of k-points may change the gradient by up to a quarter, or by 0.04 × 10²¹ V/m² where it is small.", "Where the asymmetry is near 1, Vzz's sign and axis say little."]}, "run_times": {"this_property": ["r²SCAN single point with electric field gradients, 2 runs (10 atoms): 32 s (1,200 k-points) and 60 s (2,400 k-points) on 16 vCPUs (AMD EPYC).", "r²SCAN single point (10 atoms, 540 k-points): 24 s on 16 vCPUs (AMD EPYC).", "Together these used 31 vCPU-minutes."]}}